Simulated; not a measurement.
{"formula": "La3Mn2Sb3O14", "space_group": "R-3m", "property": "surface energy and band edges", "of": {"face": "(1 1 -2 0)", "terminations": ["LaMn2SbO6, with 2 O at 1.49 Å beneath it as cut", "2 O, with 2 O at 0.18 Å and La2Sb2 at 0.40 Å beneath it as cut"]}, "method": {"name": "r²SCAN+U (U = 1.7 eV on Mn) on a slab", "program": "dft"}, "notes": ["The cut breaks 7.7 La–O (2.38 to 2.55 Å), 5.1 Sb–O (2.02 Å) and 2.6 Mn–O (2.19 Å) bonds per nm², besides 2.6 Mn–O (2.67 Å) contacts, for the two new faces together.", "The slab's two sides differ, so its energy and stress are their means, and any pair of numbers is in the order of the terminations.", "With a U, the d or f electrons at a face may have several states, and no other was sought.", "The slab is bare and stoichiometric. A learned potential (PET-OMat) chose its cut.", "The values leave out spin–orbit coupling.", "The remaining notes are on the crystal's structure and ground state.", "In our tests on oxides of divalent Mn or Ni, the gap in r²SCAN with a U was mostly too narrow, by up to 1.8 eV.", "r²SCAN+U can choose the wrong magnetic order, or give one to a crystal that really has none."], "caution": "Some of these results are doubtful; see the notes after them.", "structure": {"cell": {"a": 7.566, "c": 17.813}, "sites": [["La", "9d", 0.5, 0, 0.5], ["Mn", "3a", 0, 0, 0], ["Mn", "3b", 0, 0, 0.5], ["Sb", "9e", 0.5, 0, 0], ["O", "6c", 0, 0, 0.1131], ["O", "18h", 0.1312, 0.8688, 0.6852], ["O", "18h", 0.1472, 0.8528, 0.4415]], "relaxed_in": "r²SCAN+U (U = 1.7 eV on Mn)", "starting_structure": "a calculated one from the Materials Project", "slab": {"atoms": 110, "thickness_A": 18.9, "surface_cell": {"a": 7.37, "b": 10.56, "gamma": 92.1}}}, "values": {"mean_surface_energy_J_per_m2": null, "ionisation_energy_eV": null, "electron_affinity_eV": null}, "ground_state": {"method": "r²SCAN+U", "program": "dft", "energy_above_hull_meV_per_atom": 0, "magnetic_order": "ferrimagnetic", "kind_of_order_is_decided_in_this_method": false}, "notes_on_the_results": {"notes": ["As cut, the slab has an electric field inside, from a polar cut or from charge that passes between its sides, and it wasn't relaxed. Another termination of this face needn't have one. Such a field tilts a slab's levels, and makes its energy depend on its thickness. So its figures are unreliable, and none is given as a value.", "The remaining notes are on the crystal's structure and ground state.", "The magnetic order is undecided, since the lowest states are too close to rank with confidence."], "on_the_method": {"known_error": "None applies, since it gives no value."}}, "run_times": {"this_property": ["The learned potential PET-OMat, first guess at the structure, which DFT may not use (22 atoms): 9 s on 4 vCPUs (Intel Xeon).", "The learned potential PET-OMat, screening and relaxations of candidate slabs, 6 runs: from 91 s (at most 96 atoms, 1 face) to 9.7 min (at most 96 atoms, 8 faces) on 16 vCPUs (AMD EPYC), summing to 30 min.", "r²SCAN+U single point, 24 runs (spin-polarised): from 16 s (22 atoms, 42 k-points) to 18 min (110 atoms, 48 k-points, cell with vacuum) on 16 vCPUs (AMD EPYC), summing to 84 min.", "r²SCAN+U single point, 3 runs (spin-polarised, cell with vacuum): from 18 min (132 atoms, 40 k-points) to 26 min (176 atoms, 32 k-points) on 32 vCPUs (AMD EPYC), summing to 68 min.", "r²SCAN+U single point, 3 runs (22 atoms, spin-polarised): from 27 s (45 k-points) to 45 s (60 k-points) on 4 vCPUs (AMD EPYC), summing to 1.8 min.", "r²SCAN+U single point (44 atoms, 440 k-points, spin-polarised): 11 s on one H100 GPU.", "r²SCAN+U single point (22 atoms, 120 k-points, spin-polarised): 2.5 min on 4 vCPUs (Intel Xeon Platinum 8375C).", "r²SCAN+U single point (22 atoms, 864 k-points, spin-polarised): 3.3 min on 16 vCPUs (AMD EPYC).", "r²SCAN+U relaxation in a fixed cell, 6 runs (spin-polarised, cell with vacuum): from 58 s (66 atoms, 6 k-points, 7 steps) to 7.0 min (110 atoms, 9 k-points, 9 steps) on 16 vCPUs (AMD EPYC), summing to 21 min.", "r²SCAN+U single point with band energies, 3 runs (110 atoms, spin-polarised, cell with vacuum): from 6.2 min (6 k-points, bands at 17 k-points) to 8.1 min (12 k-points, bands at 17 k-points) on 16 vCPUs (AMD EPYC), summing to 22 min.", "r²SCAN+U single point with band energies (22 atoms, 3×3×3 k-mesh, bands at 1 k-point, spin-polarised): 15 s on 4 vCPUs (AMD EPYC).", "HSE06 single point (22 atoms, 3×3×3 k-mesh, spin-polarised): 23 s on 16 vCPUs (AMD EPYC).", "HSE06 single point, 3 runs (66 atoms, spin-polarised, cell with vacuum): from 4.1 min (4 k-points) to 7.4 min (6 k-points) on 16 vCPUs (AMD EPYC), summing to 18 min.", "Together these used 84 vCPU-hours and 11 s of an H100.", "These runs were for 8 cuts of its faces together."]}}